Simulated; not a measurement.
{"formula": "Ba2YAlS5", "space_group": "Cmc2_1", "property": "Raman spectrum", "method": {"name": "harmonic modes at Γ, from force constants by displacements in r²SCAN+rVV10, and Born charges and Raman tensors by perturbation theory in r²SCAN, with Placzek's formula for a powder's areas at 532 nm and 300 K, off resonance", "program": "The DFT code, with our own scripts for the modes, their symmetries and their areas", "known_error": "In our tests on 40 insulators, half of 110 measured Raman lines were met within 1.4%, and nine in ten within 7%; the line of largest area was the one that is measured strongest in 8 of 10 crystals (whose spectra we took from memory), and no efficiency was set against a measured one."}, "notes": ["Strongest means of largest area. Widths aren't calculated, and a narrow line may stand taller.", "Only a few kinds of bond are examined in naming a mode's motion, so it may also stretch others.", "Polar modes are given at their transverse frequencies, with only the Raman area that is scattered within about 15 cm⁻¹ of those. Their longitudinal and oblique waves scatter at other frequencies, and are left out of the lines, the total and the shares.", "Stability away from Γ wasn't calculated.", "The remaining notes are on the crystal's structure and ground state.", "The gap in r²SCAN+rVV10 is typically 20 to 30% too narrow, by our tests."], "caution": "Some of these results are doubtful; see the notes after them.", "structure": {"cell": {"a": 4.031, "b": 17.928, "c": 12.94}, "sites": [["Ba", "4a", 0, 0.1174, 0], ["Ba", "4a", 0, 0.1299, 0.3568], ["Y", "4a", 0, 0.2037, 0.6562], ["Al", "4a", 0, 0.4431, 0.258], ["S", "4a", 0, 0.042, 0.6654], ["S", "4a", 0, 0.2963, 0.0182], ["S", "4a", 0, 0.3196, 0.3042], ["S", "4a", 0, 0.349, 0.6761], ["S", "4a", 0, 0.498, 0.9069]], "relaxed_in": "r²SCAN+rVV10", "starting_structure": "a calculated one from the Alexandria database"}, "values": {"lines_allowed_by_symmetry": 51, "strongest_line_cm-1": 305, "strongest_line_percent_of_area": 19, "strongest_line_efficiency_1e-9_per_cm_per_sr": 120, "total_efficiency_1e-9_per_cm_per_sr": 650, "lines": [{"frequency_cm-1": 46, "symmetry": "A1", "area_percent_of_strongest": null, "kinetic_energy_and_motion": "Ba 47%, S 33%"}, {"frequency_cm-1": 54, "symmetry": "B2", "area_percent_of_strongest": 4, "kinetic_energy_and_motion": "Ba 73%"}, {"frequency_cm-1": 55, "symmetry": "A1", "area_percent_of_strongest": 4, "kinetic_energy_and_motion": "Ba 56%, S 24%"}, {"frequency_cm-1": 68, "symmetry": "A2", "area_percent_of_strongest": 6, "kinetic_energy_and_motion": "Ba 89%"}, {"frequency_cm-1": 71, "symmetry": "A2", "area_percent_of_strongest": "<1", "kinetic_energy_and_motion": "Y 37%, S 30%, Ba 26%"}, {"frequency_cm-1": 73, "symmetry": "A2", "area_percent_of_strongest": 8, "kinetic_energy_and_motion": "Ba 65%, Y 19%"}, {"frequency_cm-1": 79, "symmetry": "B2", "area_percent_of_strongest": 4, "kinetic_energy_and_motion": "Ba 39%, S 39%"}, {"frequency_cm-1": 83, "symmetry": "B1", "area_percent_of_strongest": 5, "kinetic_energy_and_motion": "Ba 68%, Y 21%"}, {"frequency_cm-1": 84, "symmetry": "A1", "area_percent_of_strongest": 22, "kinetic_energy_and_motion": "Ba 84%"}, {"frequency_cm-1": 90, "symmetry": "B1", "area_percent_of_strongest": 2, "kinetic_energy_and_motion": "Ba 66%, Y 21%"}, {"frequency_cm-1": 93, "symmetry": "B2", "area_percent_of_strongest": "<1", "kinetic_energy_and_motion": "Ba 59%, S 24%"}, {"frequency_cm-1": 96, "symmetry": "A1", "area_percent_of_strongest": 13, "kinetic_energy_and_motion": "S 49%, Ba 27%, Al 15%"}, {"frequency_cm-1": 98, "symmetry": "B2", "area_percent_of_strongest": 8, "kinetic_energy_and_motion": "Ba 65%, S 22%"}, {"frequency_cm-1": 107, "symmetry": "B2", "area_percent_of_strongest": 6, "kinetic_energy_and_motion": "Ba 43%, S 29%, Y 25%"}, {"frequency_cm-1": 116, "symmetry": "A1", "area_percent_of_strongest": 10, "kinetic_energy_and_motion": "Ba 68%, S 24%"}, {"frequency_cm-1": 124, "symmetry": "A1", "area_percent_of_strongest": 13, "kinetic_energy_and_motion": "S 45%, Y 28%, Ba 23%"}, {"frequency_cm-1": 130, "symmetry": "B1", "area_percent_of_strongest": 2, "kinetic_energy_and_motion": "S 47%, Al 31%, Y 18%"}, {"frequency_cm-1": 132, "symmetry": "B2", "area_percent_of_strongest": 2, "kinetic_energy_and_motion": "Ba 36%, S 32%, Al 18%"}, {"frequency_cm-1": 134, "symmetry": "A2", "area_percent_of_strongest": "<1", "kinetic_energy_and_motion": "S 42%, Al 31%, Y 20%"}, {"frequency_cm-1": 152, "symmetry": "A1", "area_percent_of_strongest": 15, "kinetic_energy_and_motion": "S 47%, Ba 23%, Y 19%"}, {"frequency_cm-1": 157, "symmetry": "B2", "area_percent_of_strongest": "<1", "kinetic_energy_and_motion": "S 50%, Y 25%"}, {"frequency_cm-1": 175, "symmetry": "B2", "area_percent_of_strongest": 8, "kinetic_energy_and_motion": "S 84%"}, {"frequency_cm-1": 179, "symmetry": "A1", "area_percent_of_strongest": 4, "kinetic_energy_and_motion": "S 71%, Y 19%"}, {"frequency_cm-1": 185, "symmetry": "B1", "area_percent_of_strongest": 5, "kinetic_energy_and_motion": "S 93%"}, {"frequency_cm-1": 187, "symmetry": "A2", "area_percent_of_strongest": 30, "kinetic_energy_and_motion": "S 92%"}, {"frequency_cm-1": 190, "symmetry": "A2", "area_percent_of_strongest": "<1", "kinetic_energy_and_motion": "S 93%"}, {"frequency_cm-1": 192, "symmetry": "B1", "area_percent_of_strongest": "<1", "kinetic_energy_and_motion": "S 89%"}, {"frequency_cm-1": 203, "symmetry": "A1", "area_percent_of_strongest": "<1", "kinetic_energy_and_motion": "S 79%"}, {"frequency_cm-1": 207, "symmetry": "B2", "area_percent_of_strongest": 11, "kinetic_energy_and_motion": "S 81%"}, {"frequency_cm-1": 209, "symmetry": "B1", "area_percent_of_strongest": 5, "kinetic_energy_and_motion": "S 86%"}, {"frequency_cm-1": 209, "symmetry": "A2", "area_percent_of_strongest": 8, "kinetic_energy_and_motion": "S 86%"}, {"frequency_cm-1": 220, "symmetry": "A1", "area_percent_of_strongest": 16, "kinetic_energy_and_motion": "S 88%"}, {"frequency_cm-1": 224, "symmetry": "B2", "area_percent_of_strongest": 12, "kinetic_energy_and_motion": "S 91%"}, {"frequency_cm-1": 230, "symmetry": "A1", "area_percent_of_strongest": 22, "kinetic_energy_and_motion": "S 71%, Y 24%"}, {"frequency_cm-1": 231, "symmetry": "B2", "area_percent_of_strongest": 7, "kinetic_energy_and_motion": "S 86%"}, {"frequency_cm-1": 233, "symmetry": "B1", "area_percent_of_strongest": 3, "kinetic_energy_and_motion": "S 87%"}, {"frequency_cm-1": 233, "symmetry": "A2", "area_percent_of_strongest": "<1", "kinetic_energy_and_motion": "S 86%"}, {"frequency_cm-1": 258, "symmetry": "A1", "area_percent_of_strongest": 28, "kinetic_energy_and_motion": "S 95%"}, {"frequency_cm-1": 262, "symmetry": "B2", "area_percent_of_strongest": 13, "kinetic_energy_and_motion": "S 80%, Y 16%"}, {"frequency_cm-1": 263, "symmetry": "A1", "area_percent_of_strongest": 11, "kinetic_energy_and_motion": "S 79%, Y 21%"}, {"frequency_cm-1": 290, "symmetry": "B2", "area_percent_of_strongest": 11, "kinetic_energy_and_motion": "S 88%"}, {"frequency_cm-1": 293, "symmetry": "A1", "area_percent_of_strongest": 41, "kinetic_energy_and_motion": "S 92%"}, {"frequency_cm-1": 296, "symmetry": "B2", "area_percent_of_strongest": 1, "kinetic_energy_and_motion": "S 83%"}, {"frequency_cm-1": 305, "symmetry": "A1", "area_percent_of_strongest": 100, "kinetic_energy_and_motion": "S 91%"}, {"frequency_cm-1": 307, "symmetry": "B2", "area_percent_of_strongest": 4, "kinetic_energy_and_motion": "S 92%"}, {"frequency_cm-1": 321, "symmetry": "A2", "area_percent_of_strongest": "<1", "kinetic_energy_and_motion": "Al 52%, S 48%; stretches Al–S"}, {"frequency_cm-1": 322, "symmetry": "B1", "area_percent_of_strongest": 7, "kinetic_energy_and_motion": "Al 53%, S 47%; stretches Al–S"}, {"frequency_cm-1": 398, "symmetry": "B2", "area_percent_of_strongest": 3, "kinetic_energy_and_motion": "Al 57%, S 41%; stretches Al–S"}, {"frequency_cm-1": 399, "symmetry": "A1", "area_percent_of_strongest": 11, "kinetic_energy_and_motion": "Al 59%, S 40%; stretches Al–S"}, {"frequency_cm-1": 487, "symmetry": "A1", "area_percent_of_strongest": 28, "kinetic_energy_and_motion": "Al 64%, S 36%; stretches Al–S"}, {"frequency_cm-1": 503, "symmetry": "B2", "area_percent_of_strongest": 5, "kinetic_energy_and_motion": "Al 63%, S 37%; stretches Al–S"}], "optical_modes_by_where_symmetry_allows_them": {"Raman": "9A2", "Raman and infrared": "17A1 + 8B1 + 17B2"}, "mean_electronic_permittivity": 4.85}, "ground_state": {"method": "r²SCAN+rVV10", "program": "dft", "energy_above_hull_meV_per_atom": 24, "magnetic_order": "none"}, "notes_on_the_results": {"notes": ["Its lines under 50 cm⁻¹ aren't counted among the strongest, in the shares or in the efficiencies. They lie close to the laser's own line, and their areas go nearly as the inverse square of an unsure frequency. As calculated, and in percent of the strongest line above 50 cm⁻¹, the area is 26 at 46 cm⁻¹.", "In the vibration at 305 cm⁻¹, with the largest move of an atom taken as 0.1 Å, the first-order changes of length include +0.03 to +0.08 Å for Al–S (2.20 to 2.36 Å long, and changing most at 2.36), −0.03 to +0.03 Å for Y–S (2.62 to 2.90 Å long, and changing most at 2.90) and −0.09 to +0.04 Å for Ba–S (3.10 to 3.57 Å long, and changing most at 3.57).", "For the three strongest lines above 50 cm⁻¹, the sites with at least 15% of the kinetic energy are: S1 (33%), S3 (28%) and S5 (26%) in the A1 line at 305 cm⁻¹; S4 (43%) and S2 (27%) in the A1 line at 293 cm⁻¹; S5 (43%), S4 (33%) and S3 (15%) in the A2 line at 187 cm⁻¹. An element's sites are numbered in the structure's order.", "With a least direct gap of only 2.57 eV in r²SCAN+rVV10, the Raman strengths are rough, and in our test a gap of 1.2 eV gave ZnO the wrong strongest line. They grow fast as a gap narrows, so any error in the gap shows in them, and a laser of 2.33 eV that is near the real gap, or above it, gives other strengths, by resonance."]}, "run_times": {"this_property": ["r²SCAN+rVV10 finite-difference Γ-point phonons with their ground state (18 atoms, 40 k-points): 4.2 min on 16 vCPUs (Intel Xeon).", "r²SCAN DFPT permittivity and Born charges with their ground state (18 atoms, 40 k-points, further k-points of its own for the field's response): 29 s on 16 vCPUs (AMD EPYC).", "r²SCAN DFPT Raman tensors and χ⁽²⁾ with their ground state (18 atoms, 20 k-points, 160-point k-mesh for the density and further k-points of its own for the field's response): 4.3 min on 16 vCPUs (Intel Xeon).", "Together these used 2.4 vCPU-hours."]}}